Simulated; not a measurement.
{"formula": "SrGa2Ge2O8", "space_group": "P2_1/c", "property": "point defect", "of": {"defect": "Li on Sr's site"}, "method": {"name": "HSE06 supercell at one k-point, with the atoms held where r²SCAN left them after a search in PBEsol, and corrected for its size", "program": "VASP 6.6.1, with our DFT code for the band gap and the permittivities, and pydefect 0.10.1 for the correction", "known_error": "Only two deep acceptors' levels were checked, which were 0.06 and 0.13 eV deeper than measured; it binds localised holes less deeply than our study in r²SCAN, by up to 2 eV in the widest gaps."}, "notes": ["Charges from +3 to −1 were calculated, in a supercell of 104 atoms whose images lie 12.5 Å apart. There, at one mean-value k-point, away from Γ, VASP relaxed 15 defect structures with PBEsol, and then, with r²SCAN, the best at each charge that the defect held. A relaxation stops, often at its first step in the second functional, once it is predicted to gain under 4 meV more in the first or 8 meV in the second, and that gain is counted. One that runs out of steps may have up to 50 meV left. The size correction (after Kumagai and Oba) uses a static permittivity of 7.0 to 7.6 by axis.", "The remaining notes are on the crystal's structure and ground state.", "The gap in r²SCAN is typically 20 to 30% too narrow, by our tests."], "caution": "Some of these results are doubtful; see the notes after them.", "structure": {"cell": {"a": 8.592, "b": 9.694, "c": 9.214, "beta": 90.51}, "sites": [["Sr", "4e", 0.2499, 0.0869, 0.1152], ["Ga", "4e", 0.069, 0.6934, 0.0532], ["Ga", "4e", 0.4329, 0.0762, 0.7348], ["Ge", "4e", 0.0618, 0.0799, 0.7428], ["Ge", "4e", 0.4411, 0.6986, 0.0575], ["O", "4e", 0.0166, 0.0789, 0.3089], ["O", "4e", 0.0666, 0.6271, 0.6183], ["O", "4e", 0.0697, 0.1976, 0.6001], ["O", "4e", 0.2448, 0.075, 0.8292], ["O", "4e", 0.2614, 0.6348, 0.0022], ["O", "4e", 0.4243, 0.1981, 0.5843], ["O", "4e", 0.433, 0.6296, 0.6174], ["O", "4e", 0.4809, 0.0917, 0.3055]], "relaxed_in": "r²SCAN", "starting_structure": "a measured one from the Crystallography Open Database"}, "values": {"stable_charges": null, "transition_levels": null}, "ground_state": {"method": "r²SCAN", "program": "our DFT code", "energy_above_hull_meV_per_atom": 0, "magnetic_order": "none"}, "notes_on_the_results": {"notes": ["VASP then ran HSE06 on five of the defect's structures and on the perfect cell, with the atoms held. Those are the states that were stable in r²SCAN or might become so, and the hybrid hasn't tested any other charge. The valence-band top is the perfect cell's highest level, moved by r²SCAN's step from its k-point to the true top, and the gap of 5.1 eV is HSE06's by our DFT code.", "Its levels in HSE06 aren't settled, since not every run finished soundly.", "Counting from the valence-band top, the study from r²SCAN's energies, in the same gap, has (+2/0) unsettled at 0.14 eV; (0/−1) at 1.61 eV. That study's energy at a charge of 0 isn't plain r²SCAN's, whose self-interaction tends to spread a carrier. The trapped hole's energy is taken from its orbital, as calculated in the same structure without that carrier. Not all of that study's levels are settled.", "These further numbers aren't settled. By HSE06's own states, at +2, +1, 0 and −1, (+2/0) lies 0.64 eV above the valence-band top, and (0/−1) lies 0.88 eV above the valence-band top."]}, "run_times": {"this_property": ["Our DFT code, r²SCAN single point (52 atoms, 16 k-points): 18 s on 16 vCPUs (AMD EPYC).", "Our DFT code, HSE06 single point (52 atoms, 8 k-points): 2.4 min on 32 vCPUs (AMD EPYC).", "Our DFT code, r²SCAN single point with band energies (52 atoms, 36 k-points, bands at 4 k-points): 25 s on 16 vCPUs (AMD EPYC).", "Our DFT code, r²SCAN DFPT Γ-point phonons, permittivity and Born charges with their ground state (52 atoms, 16 k-points, further k-points of its own for the field's response): 5.2 min on 16 vCPUs (AMD EPYC).", "pydefect, finite-size charge corrections, 28 runs: 2 to 3 s each on 4 vCPUs (AMD EPYC), summing to 60 s.", "Its runs, timed or not, include those on the perfect crystal, and the semilocal search for the defect's structures."]}}